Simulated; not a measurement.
{"formula": "La4As2O4S5", "space_group": "P1", "property": "elastic stiffness", "method": {"name": "r²SCAN, from the stresses under strains of about 1% with the atoms relaxed, at 0 K", "program": "dft", "known_error": "In our tests of r²SCAN on semiconductors and insulators without moments, the bulk modulus was typically 6% from the measured one (167 crystals), and the shear modulus 4%, mostly too high (57)."}, "notes": ["The constants are the independent ones, in Voigt's notation, with x along a and y in the plane of a and b.", "The first three moduli are a polycrystal's, as Hill's means of Reuss's and Voigt's bounds, and they give the sound speeds and the Debye temperature. The hydrostatic bulk modulus is a single crystal's, in the limit of zero pressure. The minimum conductivity is Cahill's estimate of what vibrations alone would carry in the same solid fully disordered, at high temperature, and isn't the crystal's.", "An elastically stable crystal can still have unstable vibrations.", "The remaining notes are on the crystal's structure and ground state.", "The gap in r²SCAN is typically 20 to 30% too narrow, by our tests."], "caution": "Some of these results are doubtful; see the notes after them.", "values": {"bulk_modulus_GPa": 56.5, "shear_modulus_GPa": 21.6, "young_modulus_GPa": 57.4, "poisson_ratio": 0.33, "elastically_stable": true, "elastic_constants_GPa": {"C11": 110, "C12": 45.5, "C13": 40.6, "C22": 113, "C23": 39.3, "C33": 82.4, "C44": 17.1, "C55": 13.5, "C66": 42.9, "C14": 7.2, "C15": -4.6, "C16": -8.4, "C24": 2.4, "C25": -1.8, "C26": -2.2, "C34": 8.7, "C35": -7.6, "C36": -6.2, "C45": 6.6, "C46": -4.4, "C56": 3.2}, "density_g_per_cm3": 4.89, "hydrostatic_bulk_modulus_GPa": 51.3, "bulk_modulus_bounds_GPa": [51.3, 61.8], "shear_modulus_bounds_GPa": [16.4, 26.7], "universal_anisotropy_index": 3.3, "bulk_over_shear_modulus": 2.62, "young_moduli_along_x_y_z_GPa": [81.0, 85.0, 52.8], "linear_compressibilities_along_x_y_z_per_TPa": [5.2, 3.56, 10.7], "longitudinal_sound_speed_km_per_s": 4.18, "transverse_sound_speed_km_per_s": 2.1, "mean_sound_speed_km_per_s": 2.36, "debye_temperature_K": 254, "minimum_lattice_thermal_conductivity_W_per_m_K": 0.61}, "structure": {"cell": {"a": 4.19, "b": 8.306, "c": 9.572, "alpha": 100.17, "beta": 104.66, "gamma": 92.24}, "sites": [["La", "1a", 0, 0, 0], ["La", "1a", 0.0089, 0.4961, 0.9889], ["La", "1a", 0.3453, 0.1878, 0.7309], ["La", "1a", 0.3503, 0.6951, 0.7333], ["As", "1a", 0.6344, 0.9479, 0.3474], ["As", "1a", 0.9014, 0.3907, 0.369], ["O", "1a", 0.4285, 0.4695, 0.8575], ["O", "1a", 0.4327, 0.9724, 0.8719], ["O", "1a", 0.926, 0.2172, 0.8624], ["O", "1a", 0.9342, 0.7253, 0.8667], ["S", "1a", 0.086, 0.1383, 0.3808], ["S", "1a", 0.5248, 0.2996, 0.1539], ["S", "1a", 0.7236, 0.7532, 0.1745], ["S", "1a", 0.7192, 0.423, 0.5729], ["S", "1a", 0.781, 0.8895, 0.5735]], "relaxed_in": "r²SCAN", "starting_structure": "a calculated one from the Materials Project"}, "ground_state": {"method": "r²SCAN", "program": "dft", "energy_above_hull_meV_per_atom": 47, "magnetic_order": "none"}, "notes_on_the_results": {"notes": ["The crystal is so anisotropic that its polycrystal's shear modulus, and what follows from that, is only a rough guide.", "The remaining notes are on the crystal's structure and ground state.", "The crystal's relaxation moved far from the starting structure."]}, "run_times": {"this_property": ["r²SCAN relaxation in a fixed cell for the elastic constants, 13 runs (15 atoms, 63 k-points): from 24 s (4 steps) to 56 s (7 steps) on 16 vCPUs (AMD EPYC), summing to 9.5 min."]}}